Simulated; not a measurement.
{"formula": "MnSi2O5", "space_group": "C2/c", "property": "magnetic ground state among collinear orders", "method": {"name": "r²SCAN+U (U = 1.7 eV on Mn)", "program": "dft", "known_error": "On oxides and halides with a U in our tests, it told rightly whether a magnet has a net moment or is an antiferromagnet in 158 of 184, missed measured ordered moments by 0.3 μB on average, and gave an order to 10 of 11 that really have none."}, "notes": ["The moments are spins alone, and a site's is that within a sphere whose radius is about 0.4 of its atom's shortest bond.", "A label such as O1 counts that element's sites, in the structure's order.", "The measured crystal that matches it was made under high pressure, and may be only metastable at normal pressure.", "In our tests on oxides of divalent Mn or Ni, the gap in r²SCAN with a U was mostly too narrow, by up to 1.8 eV."], "caution": "Some of these results are doubtful; see the notes after them.", "values": {"magnetic_order": "antiferromagnetic", "kind_of_order_is_decided_in_this_method": true, "net_moment_μB_per_formula_unit": 0.0, "site_moments_μB": {"Mn": [4.19, -4.19], "O1": [0.03, -0.03]}, "list_of_orders": [{"order": "the ground state's order (spins opposed in all of the Mn–Mn pairs at 3.68 Å, all at 4.41 Å and none at 5.17 Å)", "energy_meV_per_magnetic_atom": -3.1}, {"order": "spins opposed in half of the Mn–Mn pairs at 3.68 Å, none at 4.41 Å and half at 5.17 Å", "energy_meV_per_magnetic_atom": -2.5}, {"order": "spins opposed in none of the Mn–Mn pairs at 3.68 Å, all at 4.41 Å and all at 5.17 Å", "energy_meV_per_magnetic_atom": -2.0}, {"order": "spins opposed in all of the Mn–Mn pairs at 3.68 Å, half at 4.41 Å and half at 5.17 Å", "energy_meV_per_magnetic_atom": -2.0}, {"order": "parallel spins", "energy_meV_per_magnetic_atom": 0}]}, "structure": {"cell": {"a": 6.359, "b": 8.152, "c": 6.597, "beta": 114.64}, "sites": [["Mn", "4e", 0, 0.3201, 0.25], ["Si", "4a", 0, 0, 0], ["Si", "4e", 0, 0.6759, 0.25], ["O", "4e", 0, 0.0649, 0.25], ["O", "8f", 0.0894, 0.2081, 0.6007], ["O", "8f", 0.1986, 0.4495, 0.9063]], "relaxed_in": "r²SCAN+U (U = 1.7 eV on Mn)", "starting_structure": "a measured one from the Crystallography Open Database"}, "ground_state": {"method": "r²SCAN+U", "program": "dft", "energy_above_hull_meV_per_atom": 73}, "notes_on_the_results": {"notes": ["By their coarse meshes of k-points, the list's energies can be several meV off.", "Spins are opposed in all of the Mn–Mn pairs at 3.68 Å and in all at 4.41 Å. The spins form alternating (001) layers, 3.0 Å apart.", "This is the lowest state found from ten collinear starts. The list's distances and energies, per Mn, are from rougher runs with fewer k-points, on the structure relaxed from parallel spins. With the full k-points, and relaxed only where that promised a gain, this state lies 3.1 meV per Mn below parallel spins. The list leaves out further states, from −1.7 up."]}}